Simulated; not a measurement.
{"series": "Guests making the same hops into vacancies of amorphous Ru₇₀Ta₃₀: hop 2, between sites of Ru", "what_changes": "the guest", "about": "These values are gathered from the members' own records, and the series may have further members that aren't given here. A pair of members is compared in the methods that have both. The methods disagree on it if two put it in opposite orders, each by more than any stated margin, and it's otherwise too close to tell if one is within that margin. Signs are counted likewise. A percentage is null where the mean size is within the margin. Agreement between methods doesn't show that they're right.", "quantities": [{"quantity": "the energy of putting the guest on that site, against both elements, in eV", "methods_and_checks": ["Plane-wave PAW DFT, on paths that a learned potential proposed, in cells of 100 to 120 atoms that learned potentials quenched. The other methods are single points on them, and PBEsol's and RPBE's are scaled to their own volumes. This missed its check. In 14 cases in glasses of metals alone, changes between guests in the main method's mean activation over the host's own atom were set against those in measured activation energies of diffusion (Hahn et al., 1987; Dörner and Mehrer, 1991; Sharma et al., 1994; Faupel et al., 2003). They were off by a mean of 0.28 eV, or 99% of their measured size, and 3 of the 6 over 0.3 eV had the right sign. No barrier, binding, substitution energy or vacancy's energy was checked by itself. Sites differ, and one guest's barriers in one host scatter by a median 60% of their mean."], "members": [{"member": "Li", "r²SCAN": 0.5, "PBEsol": 0.53, "RPBE": 0.46}, {"member": "Be", "r²SCAN": 0.08, "PBEsol": 0.07, "RPBE": 0.06}, {"member": "B", "r²SCAN": 0.38, "PBEsol": 0.32, "RPBE": 0.37}, {"member": "Na", "r²SCAN": 2.21, "PBEsol": 2.37, "RPBE": 2.31}, {"member": "Mg", "r²SCAN": 0.43, "PBEsol": 0.49, "RPBE": 0.42}, {"member": "Al", "r²SCAN": -0.72, "PBEsol": -0.67, "RPBE": -0.68}, {"member": "Si", "r²SCAN": -0.93, "PBEsol": -1.15, "RPBE": -0.91}, {"member": "P", "r²SCAN": -1.2, "PBEsol": -1.42, "RPBE": -1.06}, {"member": "K", "r²SCAN": 4.73, "PBEsol": 4.66, "RPBE": 4.92}, {"member": "Ti", "r²SCAN": -0.68, "PBEsol": -0.69, "RPBE": -0.63}, {"member": "V", "r²SCAN": -0.23, "PBEsol": -0.24, "RPBE": -0.22}, {"member": "Cr"}, {"member": "Mn"}, {"member": "Fe"}, {"member": "Co"}, {"member": "Ni"}, {"member": "Cu", "r²SCAN": 0.39, "PBEsol": 0.37, "RPBE": 0.38}, {"member": "Zn", "r²SCAN": 0.08, "PBEsol": 0.1, "RPBE": 0.14}, {"member": "Ga", "r²SCAN": -0.38, "PBEsol": -0.41, "RPBE": -0.29}, {"member": "Ge", "r²SCAN": -0.27, "PBEsol": -0.46, "RPBE": -0.25}, {"member": "Y", "r²SCAN": 0.74, "PBEsol": 0.64, "RPBE": 0.7}, {"member": "Zr", "r²SCAN": -0.28, "PBEsol": -0.33, "RPBE": -0.29}, {"member": "Mo", "r²SCAN": 0.17, "PBEsol": 0.09, "RPBE": 0.13}, {"member": "Rh", "r²SCAN": -0.32, "PBEsol": -0.32, "RPBE": -0.31}, {"member": "Pd", "r²SCAN": 0.01, "PBEsol": -0.09, "RPBE": -0.02}, {"member": "Ag", "r²SCAN": 1.2, "PBEsol": 1.06, "RPBE": 1.16}, {"member": "In", "r²SCAN": 0.56, "PBEsol": 0.61, "RPBE": 0.75}, {"member": "Sn", "r²SCAN": 0.3, "PBEsol": 0.28, "RPBE": 0.38}, {"member": "Sb", "r²SCAN": 0.3, "PBEsol": 0.14, "RPBE": 0.34}, {"member": "La", "r²SCAN": 1.72, "PBEsol": 1.47, "RPBE": 1.62}, {"member": "Hf", "r²SCAN": -0.42, "PBEsol": -0.44, "RPBE": -0.38}, {"member": "Ta", "r²SCAN": -0.24, "PBEsol": -0.27, "RPBE": -0.25}, {"member": "W", "r²SCAN": 0.35, "PBEsol": 0.23, "RPBE": 0.27}, {"member": "Re", "r²SCAN": 0.14, "PBEsol": 0.11, "RPBE": 0.14}, {"member": "Ir", "r²SCAN": -0.39, "PBEsol": -0.35, "RPBE": -0.36}, {"member": "Pt", "r²SCAN": -0.52, "PBEsol": -0.51, "RPBE": -0.48}, {"member": "Au", "r²SCAN": 0.54, "PBEsol": 0.44, "RPBE": 0.53}, {"member": "Bi", "r²SCAN": 1.67, "PBEsol": 1.45, "RPBE": 1.64}]}, {"quantity": "the guest's binding to the vacancy, positive where they attract, in eV", "methods_and_checks": ["Plane-wave PAW DFT, on paths that a learned potential proposed, in cells of 100 to 120 atoms that learned potentials quenched. The other methods are single points on them, and PBEsol's and RPBE's are scaled to their own volumes. This missed its check. In 14 cases in glasses of metals alone, changes between guests in the main method's mean activation over the host's own atom were set against those in measured activation energies of diffusion (Hahn et al., 1987; Dörner and Mehrer, 1991; Sharma et al., 1994; Faupel et al., 2003). They were off by a mean of 0.28 eV, or 99% of their measured size, and 3 of the 6 over 0.3 eV had the right sign. No barrier, binding, substitution energy or vacancy's energy was checked by itself. Sites differ, and one guest's barriers in one host scatter by a median 60% of their mean."], "members": [{"member": "Li", "r²SCAN": 0.05, "PBEsol": 0.07, "RPBE": 0.06}, {"member": "Be", "r²SCAN": -0.1, "PBEsol": -0.1, "RPBE": -0.09}, {"member": "B", "r²SCAN": 0.0, "PBEsol": -0.04, "RPBE": 0.0}, {"member": "Na", "r²SCAN": 0.44, "PBEsol": 0.46, "RPBE": 0.45}, {"member": "Mg", "r²SCAN": 0.28, "PBEsol": 0.32, "RPBE": 0.29}, {"member": "Al", "r²SCAN": 0.15, "PBEsol": 0.18, "RPBE": 0.15}, {"member": "Si", "r²SCAN": -0.12, "PBEsol": -0.16, "RPBE": -0.14}, {"member": "P", "r²SCAN": -0.26, "PBEsol": -0.32, "RPBE": -0.25}, {"member": "K", "note": "The guest's places with and without the vacancy are 1.2 Å apart, so the difference between two sites might count as binding."}, {"member": "Ti", "r²SCAN": 0.12, "PBEsol": 0.13, "RPBE": 0.12}, {"member": "V", "r²SCAN": -0.08, "PBEsol": -0.09, "RPBE": -0.08}, {"member": "Cr"}, {"member": "Mn"}, {"member": "Fe"}, {"member": "Co"}, {"member": "Ni"}, {"member": "Cu", "r²SCAN": 0.01, "PBEsol": 0.02, "RPBE": 0.05}, {"member": "Zn", "r²SCAN": 0.13, "PBEsol": 0.14, "RPBE": 0.16}, {"member": "Ga", "r²SCAN": 0.2, "PBEsol": 0.2, "RPBE": 0.2}, {"member": "Ge", "r²SCAN": 0.19, "PBEsol": 0.19, "RPBE": 0.18}, {"member": "Y", "note": "The guest's places with and without the vacancy are 1.6 Å apart, so the difference between two sites might count as binding."}, {"member": "Zr", "r²SCAN": 0.45, "PBEsol": 0.47, "RPBE": 0.42}, {"member": "Mo", "r²SCAN": -0.03, "PBEsol": -0.02, "RPBE": -0.03}, {"member": "Rh", "r²SCAN": 0.12, "PBEsol": 0.12, "RPBE": 0.12}, {"member": "Pd", "r²SCAN": 0.22, "PBEsol": 0.23, "RPBE": 0.22}, {"member": "Ag", "r²SCAN": 0.33, "PBEsol": 0.35, "RPBE": 0.34}, {"member": "In", "r²SCAN": 0.53, "PBEsol": 0.56, "RPBE": 0.52}, {"member": "Sn", "r²SCAN": 0.6, "PBEsol": 0.62, "RPBE": 0.57}, {"member": "Sb", "r²SCAN": 0.52, "PBEsol": 0.51, "RPBE": 0.48}, {"member": "La", "note": "The guest's places with and without the vacancy are 1.5 Å apart, so the difference between two sites might count as binding."}, {"member": "Hf", "r²SCAN": 0.36, "PBEsol": 0.39, "RPBE": 0.37}, {"member": "Ta", "r²SCAN": 0.16, "PBEsol": 0.18, "RPBE": 0.15}, {"member": "W", "r²SCAN": -0.04, "PBEsol": -0.02, "RPBE": -0.04}, {"member": "Re", "r²SCAN": -0.16, "PBEsol": -0.15, "RPBE": -0.15}, {"member": "Ir", "r²SCAN": 0.14, "PBEsol": 0.13, "RPBE": 0.12}, {"member": "Pt", "r²SCAN": 0.27, "PBEsol": 0.26, "RPBE": 0.24}, {"member": "Au", "r²SCAN": 0.39, "PBEsol": 0.39, "RPBE": 0.37}, {"member": "Bi", "r²SCAN": 0.8, "PBEsol": 0.81, "RPBE": 0.76}]}, {"quantity": "the hop's barrier, in eV", "methods_and_checks": ["Plane-wave PAW DFT, on paths that a learned potential proposed, in cells of 100 to 120 atoms that learned potentials quenched. The other methods are single points on them, and PBEsol's and RPBE's are scaled to their own volumes. This missed its check. In 14 cases in glasses of metals alone, changes between guests in the main method's mean activation over the host's own atom were set against those in measured activation energies of diffusion (Hahn et al., 1987; Dörner and Mehrer, 1991; Sharma et al., 1994; Faupel et al., 2003). They were off by a mean of 0.28 eV, or 99% of their measured size, and 3 of the 6 over 0.3 eV had the right sign. No barrier, binding, substitution energy or vacancy's energy was checked by itself. Sites differ, and one guest's barriers in one host scatter by a median 60% of their mean."], "members": [{"member": "Li", "r²SCAN": 0.13, "PBEsol": 0.1, "RPBE": 0.12}, {"member": "Be", "r²SCAN": 0.53, "PBEsol": 0.48, "RPBE": 0.49}, {"member": "B", "r²SCAN": 0.76, "PBEsol": 0.71, "RPBE": 0.7}, {"member": "Na", "note": "From both sites the guest relaxed to within 1 Å of one place, so it makes no hop between them."}, {"member": "Mg", "r²SCAN": 0.11, "PBEsol": 0.07, "RPBE": 0.1}, {"member": "Al", "r²SCAN": 0.46, "PBEsol": 0.34, "RPBE": 0.38}, {"member": "Si", "r²SCAN": 0.47, "PBEsol": 0.44, "RPBE": 0.42}, {"member": "P", "r²SCAN": 0.53, "PBEsol": 0.56, "RPBE": 0.5}, {"member": "K", "note": "From both sites the guest relaxed to within 1 Å of one place, so it makes no hop between them."}, {"member": "Ti", "r²SCAN": 0.32, "PBEsol": 0.28, "RPBE": 0.28}, {"member": "V", "r²SCAN": 0.55, "PBEsol": 0.55, "RPBE": 0.54}, {"member": "Cr"}, {"member": "Mn"}, {"member": "Fe"}, {"member": "Co"}, {"member": "Ni"}, {"member": "Cu", "r²SCAN": 0.43, "PBEsol": 0.38, "RPBE": 0.36}, {"member": "Zn", "r²SCAN": 0.35, "PBEsol": 0.28, "RPBE": 0.27}, {"member": "Ga", "r²SCAN": 0.4, "PBEsol": 0.31, "RPBE": 0.31}, {"member": "Ge", "r²SCAN": 0.43, "PBEsol": 0.36, "RPBE": 0.36}, {"member": "Y", "note": "From both sites the guest relaxed to within 1 Å of one place, so it makes no hop between them."}, {"member": "Zr", "r²SCAN": 0.16, "PBEsol": 0.14, "RPBE": 0.16}, {"member": "Mo", "r²SCAN": 0.74, "PBEsol": 0.6, "RPBE": 0.64}, {"member": "Ru", "r²SCAN": 0.73, "PBEsol": 0.59, "RPBE": 0.6}, {"member": "Rh", "r²SCAN": 0.63, "PBEsol": 0.55, "RPBE": 0.53}, {"member": "Pd", "r²SCAN": 0.38, "PBEsol": 0.35, "RPBE": 0.32}, {"member": "Ag", "r²SCAN": 0.19, "PBEsol": 0.18, "RPBE": 0.15}, {"member": "In", "r²SCAN": 0.27, "PBEsol": 0.24, "RPBE": 0.22}, {"member": "Sn", "r²SCAN": 0.46, "PBEsol": 0.4, "RPBE": 0.36}, {"member": "Sb", "r²SCAN": 0.58, "PBEsol": 0.49, "RPBE": 0.48}, {"member": "La", "note": "From both sites the guest relaxed to within 1 Å of one place, so it makes no hop between them."}, {"member": "Hf", "r²SCAN": 0.25, "PBEsol": 0.2, "RPBE": 0.21}, {"member": "Ta", "r²SCAN": 0.46, "PBEsol": 0.36, "RPBE": 0.4}, {"member": "W", "r²SCAN": 0.85, "PBEsol": 0.7, "RPBE": 0.75}, {"member": "Re", "r²SCAN": 0.94, "PBEsol": 0.77, "RPBE": 0.83}, {"member": "Ir", "r²SCAN": 0.79, "PBEsol": 0.67, "RPBE": 0.68}, {"member": "Pt", "r²SCAN": 0.57, "PBEsol": 0.52, "RPBE": 0.49}, {"member": "Au", "r²SCAN": 0.3, "PBEsol": 0.28, "RPBE": 0.24}, {"member": "Bi", "r²SCAN": 0.4, "PBEsol": 0.33, "RPBE": 0.3}]}, {"quantity": "the energy of forming the vacancy beside the guest and making the hop, over that for the host's own atom, in eV", "methods_and_checks": ["Plane-wave PAW DFT, on paths that a learned potential proposed, in cells of 100 to 120 atoms that learned potentials quenched. The other methods are single points on them, and PBEsol's and RPBE's are scaled to their own volumes. This missed its check. In 14 cases in glasses of metals alone, changes between guests in the main method's mean activation over the host's own atom were set against those in measured activation energies of diffusion (Hahn et al., 1987; Dörner and Mehrer, 1991; Sharma et al., 1994; Faupel et al., 2003). They were off by a mean of 0.28 eV, or 99% of their measured size, and 3 of the 6 over 0.3 eV had the right sign. No barrier, binding, substitution energy or vacancy's energy was checked by itself. Sites differ, and one guest's barriers in one host scatter by a median 60% of their mean."], "members": [{"member": "Li", "r²SCAN": -0.65, "PBEsol": -0.55, "RPBE": -0.55}, {"member": "Be", "r²SCAN": -0.09, "PBEsol": -0.01, "RPBE": -0.02}, {"member": "B", "r²SCAN": 0.03, "PBEsol": 0.17, "RPBE": 0.1}, {"member": "Na", "note": "From both sites the guest relaxed to within 1 Å of one place, so it makes no hop between them."}, {"member": "Mg", "r²SCAN": -0.89, "PBEsol": -0.84, "RPBE": -0.79}, {"member": "Al", "r²SCAN": -0.42, "PBEsol": -0.42, "RPBE": -0.37}, {"member": "Si", "r²SCAN": -0.13, "PBEsol": 0.02, "RPBE": -0.04}, {"member": "P", "r²SCAN": 0.07, "PBEsol": 0.29, "RPBE": 0.15}, {"member": "K", "note": "From both sites the guest relaxed to within 1 Å of one place, so it makes no hop between them."}, {"member": "Ti", "r²SCAN": -0.53, "PBEsol": -0.44, "RPBE": -0.45}, {"member": "V", "r²SCAN": -0.1, "PBEsol": 0.06, "RPBE": 0.02}, {"member": "Cr"}, {"member": "Mn"}, {"member": "Fe"}, {"member": "Co"}, {"member": "Ni"}, {"member": "Cu", "r²SCAN": -0.3, "PBEsol": -0.23, "RPBE": -0.3}, {"member": "Zn", "r²SCAN": -0.51, "PBEsol": -0.45, "RPBE": -0.49}, {"member": "Ga", "r²SCAN": -0.53, "PBEsol": -0.47, "RPBE": -0.5}, {"member": "Ge", "r²SCAN": -0.49, "PBEsol": -0.42, "RPBE": -0.43}, {"member": "Y", "note": "From both sites the guest relaxed to within 1 Å of one place, so it makes no hop between them."}, {"member": "Zr", "r²SCAN": -1.01, "PBEsol": -0.91, "RPBE": -0.87}, {"member": "Mo", "r²SCAN": 0.04, "PBEsol": 0.02, "RPBE": 0.07}, {"member": "Rh", "r²SCAN": -0.22, "PBEsol": -0.16, "RPBE": -0.19}, {"member": "Pd", "r²SCAN": -0.57, "PBEsol": -0.46, "RPBE": -0.51}, {"member": "Ag", "r²SCAN": -0.87, "PBEsol": -0.75, "RPBE": -0.79}, {"member": "In", "r²SCAN": -0.98, "PBEsol": -0.91, "RPBE": -0.91}, {"member": "Sn", "r²SCAN": -0.86, "PBEsol": -0.81, "RPBE": -0.81}, {"member": "Sb", "r²SCAN": -0.67, "PBEsol": -0.61, "RPBE": -0.61}, {"member": "La", "note": "From both sites the guest relaxed to within 1 Å of one place, so it makes no hop between them."}, {"member": "Hf", "r²SCAN": -0.84, "PBEsol": -0.78, "RPBE": -0.76}, {"member": "Ta", "r²SCAN": -0.42, "PBEsol": -0.4, "RPBE": -0.35}, {"member": "W", "r²SCAN": 0.16, "PBEsol": 0.13, "RPBE": 0.19}, {"member": "Re", "r²SCAN": 0.37, "PBEsol": 0.32, "RPBE": 0.38}, {"member": "Ir", "r²SCAN": -0.07, "PBEsol": -0.05, "RPBE": -0.04}, {"member": "Pt", "r²SCAN": -0.42, "PBEsol": -0.34, "RPBE": -0.36}, {"member": "Au", "r²SCAN": -0.81, "PBEsol": -0.71, "RPBE": -0.73}, {"member": "Bi", "r²SCAN": -1.13, "PBEsol": -1.06, "RPBE": -1.07}]}]}